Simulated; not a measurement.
{"formula": "Ga2S3", "space_group": "Cc", "property": "Bader charges", "method": {"name": "r²SCAN, with Bader's analysis of the density", "program": "our DFT code", "known_error": "In our tests on over 100 crystals, our DFT code's and VASP's mean charges of an element differed by 0.01 e in the median, and by about 0.3 e at most, in perchlorates, where our DFT code's match a calculation with all the electrons."}, "notes": ["A Bader charge is not an oxidation state: in a salt it's usually smaller, and in an alloy it also counts how the atoms share the space.", "Our own script averages the atoms' charges, and gives any maximum of the density on a bond between two like atoms of a non-metal or metalloid to those atoms.", "The remaining notes are on the crystal's structure and ground state.", "A crystal with this formula and space group has been made, but this one began from another, predicted structure, and needn't have the same arrangement of atoms.", "The gap in r²SCAN is typically 20 to 30% too narrow, by our tests."], "structure": {"cell": {"a": 6.416, "b": 11.271, "c": 6.377, "beta": 108.69}, "sites": [["Ga", "4a", 0, 0.0841, 0], ["Ga", "4a", 0.0325, 0.2531, 0.5038], ["S", "4a", 0.1381, 0.413, 0.3655], ["S", "4a", 0.1489, 0.251, 0.8872], ["S", "4a", 0.1527, 0.0795, 0.3826]], "relaxed_in": "r²SCAN", "starting_structure": "a calculated one from the Materials Project"}, "values": {"mean_charges_e": {"Ga": 1.31, "S": -0.87}, "mean_basin_volumes_Å3": {"Ga": 12.6, "S": 28.0}}, "ground_state": {"method": "r²SCAN", "program": "our DFT code", "energy_above_hull_meV_per_atom": 0, "magnetic_order": "none"}, "run_times": {"this_property": ["Our DFT code, r²SCAN single point with Bader charges (10 atoms, 192 k-points): 29 s on 4 vCPUs (AMD EPYC)."]}}